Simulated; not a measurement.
{"formula": "Ag2HgSiSe3S", "space_group": "Cm", "property": "piezoelectric response", "method": {"name": "r²SCAN+rVV10, from the Berry phases and stresses of strained cells, the Born charges and the vibrations at Γ, at 0 K, with the response to a field in r²SCAN", "program": "dft", "known_error": "In our tests of r²SCAN on three crystals like wurtzite, d₃₃ was 2 to 20% from the measured one, and a soft crystal's coefficients, or those whose electrons' and atoms' parts largely cancel, can be much further off."}, "notes": ["The coefficients are the independent ones of one domain, in Voigt's notation, with x along a and y in the plane of a and b. e is for a held strain, and d for a free crystal.", "The values leave out spin–orbit coupling.", "The remaining notes are on the crystal's structure and ground state.", "r²SCAN+rVV10 puts Cu's and Ag's filled d levels too high, so such a compound's gap is typically 0.6 to 1.1 eV too narrow, and can close."], "caution": "Some of these results are doubtful; see the notes after them.", "structure": {"cell": {"a": 8.233, "b": 8.092, "c": 7.083, "beta": 124.71}, "sites": [["Ag", "4b", 0, 0.2216, 0], ["Hg", "2a", 0.5828, 0, 0.5001], ["Si", "2a", 1.0372, 0, 0.4786], ["Se", "2a", 0.6978, 0, 0.2221], ["Se", "4b", 0.1248, 0.2211, 0.7218], ["S", "2a", 0.1646, 0, 0.2918]], "relaxed_in": "r²SCAN+rVV10", "starting_structure": "a calculated one from the Open Quantum Materials Database"}, "values": {"largest_longitudinal_e_C_per_m2": 0.82, "largest_longitudinal_d_pC_per_N": 52.2, "largest_shear_d_pC_per_N": 74.2, "size_of_hydrostatic_d_pC_per_N": null, "largest_longitudinal_g_mV_m_per_N": 289, "largest_thickness_coupling_k2_percent": 8.6, "largest_shear_thickness_coupling_k2_percent": 22.3, "largest_clamped_film_e31f_C_per_m2": 1.06, "largest_harvesting_figure_GPa": 9.1, "e_C_per_m2": {"e11": 0.75, "e12": -0.54, "e13": -0.16, "e15": -0.33, "e24": 0.13, "e26": -0.29, "e31": 0.08, "e32": 0.19, "e33": -0.05, "e35": 0.02}, "d_pC_per_N": null, "elastic_constants_GPa": {"C11": 61.5, "C12": 39.1, "C13": 46.6, "C22": 60.7, "C23": 33.6, "C33": 55.2, "C44": 14.5, "C55": 18.0, "C66": 7.6, "C15": 2.2, "C25": 3.0, "C35": 2.4, "C46": -1.3}}, "ground_state": {"method": "r²SCAN+rVV10", "program": "dft", "energy_above_hull_meV_per_atom": 42, "magnetic_order": "none"}, "notes_on_the_results": {"notes": ["The longitudinal e is largest in size along (x, y, z) = (−0.98, 0.00, 0.21), at −0.82 C/m². Of that, +0.37 comes from the electrons with the atoms held, and −1.19 from the atoms' shifts.", "A plate's most nearly longitudinal thickness vibration has a coupling k² of up to 8.6%, with the plate's normal along (x, y, z) = (−0.98, 0.00, 0.20). Along it, the static permittivity with the cell held is 13.3, and the stiffness against stretching is 61 GPa. A shear thickness vibration's k² is up to 22.3%, with the normal along (x, y, z) = (0.83, 0.00, 0.56). Its motion is along (x, y, z) = (−0.60, 0.00, 0.80), with an e of 0.49 C/m² in size and a stiffness at zero field of 7.4 GPa. The static permittivity along that normal is 12.7.", "In a film that its substrate holds in the plane, the transverse coefficient e₃₁,f, which is the charge on its faces for a stretch in the plane, is up to 1.06 C/m² in size, with the film's normal along (x, y, z) = (−0.91, 0.00, 0.41). With that normal, e₃₁,f is +1.06 C/m² for a stretch along (x, y, z) = (0.00, 1.00, 0.00), against +0.81 for one across that. Of the +1.06, −0.38 comes from the electrons with the atoms held, and +1.44 from the atoms' shifts. The harvesting figure e₃₁,f²/ε is up to 9.1 GPa, with the normal along (x, y, z) = (−0.90, 0.00, 0.44), where the film's relative permittivity is 13.9.", "The strain coefficients d are too unsure to count one by one, since together they would change by more than a quarter with C₁₁, C₂₂, … C₆₆ each 1 GPa stiffer and the vibrations stiffer by their likely error. Most of that change comes from the vibrations, the lowest of which is at 14 cm⁻¹. The largest longitudinal d is less sensitive, and is 52.2 pC/N in size, with the field along (x, y, z) = (−1.00, 0.00, 0.06). A plate's largest voltage coefficient g is less sensitive, and is 289 mV m/N in size, with the field along (x, y, z) = (−1.00, 0.00, 0.09). The largest shear coefficient is less sensitive, and is 74.2 pC/N in size, with the field along (x, y, z) = (0.84, 0.00, 0.54). The hydrostatic coefficient is too unsure to count as a result, since a small error in the forces would change it by more than a quarter.", "Those oversensitive figures came out as follows: the hydrostatic coefficient 3.7 pC/N.", "The lowest vibration at Γ, at 14 cm⁻¹, is too near zero to tell whether the crystal would distort.", "The remaining notes are on the crystal's structure and ground state.", "The crystal's relaxation moved far from the starting structure."]}, "run_times": {"this_property": ["r²SCAN+rVV10 finite-difference Γ-point phonons with their ground state, 2 runs (8 atoms): 3.0 min (200 k-points) and 11 min (800 k-points) on 16 vCPUs (AMD EPYC).", "r²SCAN DFPT permittivity and Born charges with their ground state (8 atoms, 200 k-points, further k-points of its own for the field's response): 2.5 min on 16 vCPUs (Intel Xeon).", "r²SCAN+rVV10 single point with Berry-phase polarisation, 9 runs (8 atoms, 448 k-points): 41 to 68 s each on 16 vCPUs (AMD EPYC), summing to 7.8 min.", "Together these used 6.5 vCPU-hours."]}}